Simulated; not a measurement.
{"formula": "OsS2", "space_group": "Pa-3", "property": "the gap in a hybrid that is tuned to an exact condition in this crystal", "method": {"name": "an optimally tuned hybrid, starting from the crystal as relaxed in r²SCAN", "program": "Our DFT code; Quantum ESPRESSO 7.5 and the patched development version 8.0dev_s227 for the tuning; Wannier90 4.0.3", "run_in": "an optimally tuned hybrid", "in_general": "It is a PBE-based variant of Wing et al.'s hybrid (arXiv:2012.03278). Exact exchange has a share 1/ε∞ at long range. At short range it is tuned until removing an electron from a valence Wannier function costs its level's depth. Elements beyond Ni bring spin–orbit coupling. On 16 simple solids' measured cells, ours missed measured gaps by 0.13 eV on average, 0.4 at worst, allowing for omitted zero-point motion. Quantum ESPRESSO gives the energies, Wannier90 the function, pydefect the images' term and our DFT code the bands. Our own scripts find the share and the function's level and spread, and take spin–orbit coupling and off-mesh edges from a simpler hybrid."}, "notes": ["The crystal as relaxed in r²SCAN was calculated, with no atom moved, in a hybrid based on PBE whose share of exact exchange changes smoothly with the distance between electrons, from one value to another, and is half-way at 1.3 Å. That distance, set by a range parameter of 0.2 per bohr, is held fixed. Quantum ESPRESSO and Wannier90 tuned the share, and our DFT code gave the bands.", "None of the solids behind this hybrid's stated error has an element beyond Ba, so its error here may be larger."], "caution": "Some of these results are doubtful; see the notes after them.", "structure": {"cell": {"a": 5.638}, "sites": [["Os", "4a", 0, 0, 0], ["S", "8c", 0.385, 0.385, 0.385]], "relaxed_in": "r²SCAN", "starting_structure": "a measured one from the Crystallography Open Database"}, "values": {"band_gap_by_the_optimally_tuned_hybrid_in_eV": null, "excess_of_the_least_direct_gap_over_the_band_gap_by_the_optimally_tuned_hybrid_in_eV": null, "tuned_share_of_exact_exchange_at_short_range_in_%": 8.7, "spread_of_the_Wannier_function_that_it's_tuned_on_in_Å²": 2.5}, "notes_on_the_results": {"notes": ["At long range the share is 6.8%, the inverse of the electronic permittivity, which by perturbation theory in r²SCAN is 14.6.", "The share at short range was tuned on a Wannier function of the topmost isolated valence bands (8 per formula unit). Of the functions nearest to Os, which make up 72% of the levels near the valence top, it had the highest mean level in a first trial. Its centre is at Os, and its spread is 2.50 Å².", "In exact theory, taking an electron out of the highest filled level costs just that level's depth. A solid's bands are too spread out to show whether a hybrid obeys this, so it is asked of the function. In a cell of 48 atoms, with 0.16 eV added for the hole's periodic images, taking the electron out cost 0.07 eV more than the depth at a share of 6%, and 0.36 eV less than the depth at a share of 23%. A straight line through those gives the tuned share, 8.7%. An error of a tenth in the images' term would move that by 0.6 points.", "Band gap in the tuned hybrid, without spin–orbit coupling: 0.39 eV, indirect, from a point near k = (0.45, 0, 0) to Γ. The least direct gap is 0.72 eV, at Γ. Here k is in the reciprocal axes of the conventional cell.", "The gap with the coupling isn't given. The coupling leaves r²SCAN with a gap of only 0.08 eV, so this calculation can't rule out that it inverts the bands, which this hybrid would misjudge."]}, "run_times": {"this_calculation": ["Our DFT code, r²SCAN DFPT permittivity and Born charges with their ground state (12 atoms, 250 k-points, 360-point k-mesh for the field's response in a reduced basis): 2.8 min on 16 vCPUs (AMD EPYC).", "pydefect, image-charge correction: 2 s on 4 vCPUs (AMD EPYC).", "Our DFT code, PBE-based global hybrid single point, 2 runs (12 atoms, 5×5×5 k-mesh): 13 to 17 s each on 16 vCPUs.", "Our DFT code, PBE-based global hybrid single point with band energies, 2 runs (12 atoms, 5×5×5 k-mesh, bands at 3 k-points): 35 to 49 s each on 16 vCPUs.", "Our DFT code, range-separated hybrid single point (12 atoms, 5×5×5 k-mesh): 13 s on 16 vCPUs (AMD EPYC)."]}}